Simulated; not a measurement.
{"formula": "In2Se3", "space_group": "Imm2", "property": "point defect", "of": {"defect": "interstitial In"}, "method": {"name": "HSE06 supercell at one k-point, with the atoms held where r²SCAN+rVV10 left them after a search in PBEsol, and corrected for its size", "program": "VASP 6.6.1, with our DFT code for the band gap and the permittivities, and pydefect 0.10.1 for the correction"}, "notes": ["Charges from +3 to +1 were calculated, in a supercell of 50 atoms whose images lie 12.3 Å apart. There, at one mean-value k-point, away from Γ, VASP relaxed ten defect structures with PBEsol, and then, with r²SCAN+rVV10, the best at each charge that the defect held. A relaxation stops, often at its first step in the second functional, once it is predicted to gain under 4 meV more in the first or 8 meV in the second, and that gain is counted. One that runs out of steps may have up to 50 meV left. The size correction (after Kumagai and Oba) uses a static permittivity of 9.5 to 16.2 by axis.", "Only its likeliest places were calculated, so a lower one may have been missed. Only the nearest neighbours are listed, so longer bonds may be left out."], "caution": "Some of these results are doubtful; see the notes after them.", "structure": {"cell": {"a": 4.084, "b": 12.31, "c": 5.777}, "sites": [["In", "4d", 0, 0.1584, 0], ["Se", "2a", 0, 0, 0.2767], ["Se", "4d", 0, 0.3473, 0.2102]], "relaxed_in": "r²SCAN+rVV10", "starting_structure": "a guess, made by putting other elements into another crystal's structure, and relaxing or resizing it with learned potentials"}, "values": {"host_band_gap_eV": 1.13, "stable_charges": null, "transition_levels": [{"charges": "+3/+1", "above_valence_band_eV": 0.97, "below_conduction_band_eV": 0.16}, {"charges": "+1/0", "above_valence_band_eV": null, "below_conduction_band_eV": null}]}, "ground_state": {"method": "r²SCAN+rVV10", "program": "our DFT code", "energy_above_hull_meV_per_atom": 14, "magnetic_order": "none"}, "notes_on_the_results": {"notes": ["VASP then ran HSE06 on three of the defect's structures and on the perfect cell, with the atoms held. Those are the states that were stable in r²SCAN or might become so, and the hybrid hasn't tested any other charge. The valence-band top is the perfect cell's highest level, moved by r²SCAN's step from its k-point to the true top, and the gap of 1.1 eV is HSE06's by our DFT code.", "The study in r²SCAN has these doubts. No charge more negative than +1 was calculated. The defect may rearrange again to take more carriers, so which of those are stable isn't known. The hybrid ran only on its structures, so a level beside a charge of 0 isn't settled here either.", "As the Fermi level rises through the gap, the defect's charge seems to go from +3 to +1, then 0. (+3/+1) lies 0.97 eV above the valence-band top and 0.16 eV below the conduction-band bottom. It takes more than one electron at once, but there the charge +2 lies 0.02 eV higher by a hydrogen-like estimate, so near that a negative U isn't shown. (+1/0) is shallow: no supercell had that charge, and a hydrogen-like model with a calculated band mass of 0.15 free-electron masses binds it by roughly 0.015 eV. No negative state was found to be stable in the gap.", "Counting from the valence-band top, the study from r²SCAN+rVV10's energies, in the same gap, has (+3/+1) at 0.88 eV; (+1/0) shallow, about 0.015 eV from the conduction-band bottom by a hydrogen-like model. Not all of that study's levels are settled.", "At a charge of +3, it has 4 Se at 2.58 to 2.64 Å. At a charge of +1, it has 3 Se at 2.78 Å and 2 In at 3.03 to 3.08 Å.", "No run was made at a charge of 0, so a deeper state there isn't ruled out. No run was made at a negative charge, since the search stops where PBEsol shows no level of the defect's own for more electrons, so such a state isn't ruled out.", "The remaining notes are on the crystal's structure and ground state.", "The crystal lies 14 meV per atom above another structure of this formula, one built by analogy with a form of In₂S₃, in space group I4_1/amd.", "Another structure of this formula, a measured one (COD 2106380) in space group P6_1, lies 10 meV per atom below the crystal.", "At its size, the gap in r²SCAN+rVV10 is typically 20 to 40% too narrow, by our tests, and can be under half the real one."], "on_the_method": {"known_error": "This sort of defect wasn't checked systematically, but donors' levels deeper than 0.1 eV were 0.3 eV from measured ones on average, and anion vacancies' 0.5 eV."}}, "run_times": {"this_property": ["Our DFT code, r²SCAN single point, 2 runs (5 atoms): 4 s (64 k-points) and 12 s (243 k-points) on 4 vCPUs.", "Our DFT code, r²SCAN single point with band energies, 2 runs (5 atoms, 144 k-points): 8 s (bands at 8 k-points) and 21 s (bands at 163 k-points) on 4 vCPUs.", "Our DFT code, HSE06 single point with band energies (5 atoms, 135 k-points, bands at 1 k-point): 65 s on 16 vCPUs (Intel Xeon).", "Our DFT code, r²SCAN single point with band energies (5 atoms, 135 k-points, bands at 4 k-points): 9 s on 4 vCPUs (Intel Xeon).", "Our DFT code, r²SCAN DFPT Γ-point phonons, permittivity and Born charges with their ground state (5 atoms, 243 k-points, further k-points of its own for the field's response): 67 s on 16 vCPUs (Intel Xeon).", "pydefect, finite-size charge corrections, 21 runs: 2 to 6 s each on 4 vCPUs, summing to 57 s.", "Its runs, timed or not, include those on the perfect crystal, and the semilocal search for the defect's structures."]}}